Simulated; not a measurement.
{"formula": "Ba2Ag3Al", "space_group": "Fmmm", "property": "plasma frequency and Fermi velocity", "method": {"name": "r²SCAN", "program": "The DFT code and BoltzTraP2 26.3.1", "known_error": "In our tests on 28 metals, its plasma frequencies missed the measured ones by 13% in the median and were mostly too high, most of all in the magnets Fe and FeSn, at 1.7 and 2.6 times the measured."}, "notes": ["BoltzTraP2 interpolated the bands from 1815 irreducible k-points. The sums over the Fermi surface are at 300 K, without spin–orbit coupling. The plasma frequency is Drude's, unscreened. All electrons are taken to have one mean free path λ, which isn't calculated. Correlations that make electrons heavier are left out.", "These are the figures of the magnetic order that is given, and can change much with that order."], "caution": "The crystal's structure or ground state is in some doubt; see the notes after the results.", "structure": {"cell": {"a": 9.323, "b": 9.47, "c": 16.479}, "sites": [["Ba", "8f", 0.25, 0.25, 0.25], ["Ba", "8g", 0.2431, 0, 0], ["Ag", "8i", 0, 0, 0.1729], ["Ag", "16m", 0, 0.2408, 0.4143], ["Al", "8i", 0, 0, 0.3345]], "relaxed_in": "r²SCAN", "starting_structure": "a calculated one from the Alexandria database"}, "values": {"plasma_frequency_eV": 2.97, "rms_fermi_velocity_1e5_m_per_s": 3.9, "resistivity_times_mean_free_path_1e-16_ohm_m2": 25.1, "lowest_plasma_frequency_eV": 2.14, "highest_plasma_frequency_eV": 3.35, "resistivity_times_mean_free_path_along_best_axis_1e-16_ohm_m2": 21.3, "resistivity_times_mean_free_path_along_worst_axis_1e-16_ohm_m2": 37.6, "spin_polarisation_of_current_percent": -14}, "ground_state": {"method": "r²SCAN", "program": "dft", "energy_above_hull_meV_per_atom": 63, "magnetic_order": "ferromagnetic", "kind_of_order_is_decided_in_this_method": false}, "notes_on_the_results": {"notes": ["The plasma frequency is 3.35 eV along c, 3.28 along b and 2.14 along a, with a root mean square of 2.97.", "The resistivity times λ is 21.3 × 10⁻¹⁶ Ω m² along b, 21.6 along c and 37.6 along a, with a harmonic mean of 25.1.", "The mean plasma frequency is 1.95 eV for the majority spin and 2.25 eV for the minority spin, which add in squares. In these sums the two spins have 0.30 and 0.37 states per eV and atom, with root-mean-square velocities of 3.84 and 3.95 × 10⁵ m/s. With one relaxation time, the current's spin polarisation is 14%, in favour of the minority spin.", "The remaining notes are on the crystal's structure and ground state.", "The magnetic order is undecided, since no order with opposed spins was tried. DFT often gives a metal weak moments that the real one lacks, so this one's may not be real."]}, "run_times": {"this_property": ["r²SCAN single point with band energies, 13 runs (12 atoms, 243 k-points, spin-polarised): from 27 s (bands at 45 k-points) to 85 s (bands at 454 k-points) on 16 vCPUs, summing to 13 min.", "BoltzTraP2, band interpolation and Boltzmann transport, 5 runs (12 atoms, 12 bands): from 4 s (45 irreducible k-points) to 22 s (1,815 irreducible k-points) on 4 vCPUs, summing to 44 s.", "Together these used 3.4 vCPU-hours."]}}